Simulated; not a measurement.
{"film": "amorphous In–Ga–Zn oxide (In:Ga:Zn = 2:1:3)", "defect": "one H in an oxygen vacancy", "series": "Single H atoms in oxygen vacancies in amorphous In–Ga–Zn oxide (In:Ga:Zn = 2:1:3), from site to site", "method": "Plane-wave PAW DFT in our DFT code, at the one k-point (¼, ¼, ¼) and at the film's own fixed lattice. r²SCAN found the structures, with the middle of a smooth cutoff at 330 eV in the searches and then at 540 eV. HSE06, DD-PBE0 and HISS are single points at those structures, at 510 eV. DD-PBE0 has 1/ε∞ = 0.26 of exact exchange, by the film's calculated ε∞, and HISS is a double range-separated hybrid. An even number of electrons was relaxed without spin, and then tested for a lower magnetic state in r²SCAN, but in the hybrids only at saddles with a narrow gap. \"HSE06, relaxed\" is no single point, but has each structure converged again in HSE06. At each charge DFT relaxed starting structures about the site, and for a full shell that stayed there a learned potential proposed more. The lowest form at the site was taken, which needn't be the lowest in the cell. Where hops were searched, it then settled, step by step, into any lower minimum that it reaches with its electrons kept, either over less than 0.2 eV or, if that minimum is no hop away, by a way no higher than its lowest hop. Values are for the settled form unless they say otherwise. Only forms with the H on metal were searched, and a hydroxyl beside trapped electrons may lie lower. Further electrons count as the defect's if a metal within 4.2 Å of the H has a good share of them, so their trap may be a new bond beside it. Some starts at −1 moved metals or an O by 1 to 3 Å to make room for one, and how fast such a form arises is unknown. The learned potential followed up only the first round of those starts, and only where that gave a new or lower form. A formation energy has the Fermi level at the conduction edge, counts O from ½O₂ and H from ½H₂ at rest, and has Kumagai and Oba's correction for a charge's images. A level (q/q′) is the Fermi level at which those charges tie. Levels are counted from the same method's conduction edge in the perfect cell, with its atoms at rest, so a negative one is in the gap and a positive one in the band. That edge is at Γ, from a 2×2×2 mesh. Electrons that spread over more than a quarter of the atoms are the band's, and give no value. Atoms' shares and charges, lengths and harmonic wavenumbers are r²SCAN's. A free energy adds the ideal gas and three modes for each atom that comes or goes, and no other change in the film's vibrations or edges. To see whether the glass itself had relaxed, each full shell's form was undone, with any missing O put back in the best of up to 25 holes. A form one hop away wasn't, and may include such a gain. It's the end of one of the lowest few hops, and others may end lower. In, Ga and Zn count as bonded to O within 2.65, 2.35 and 2.5 Å, and to H within 2.45, 2.2 and 2.25. A bond to O is broken or made if it passes that by 0.15 Å on both sides. Coordinates are in Å from the O, the vacant site, the H or the middle of two H.", "film's_making": "The film is modelled by 7 cubic, periodic and stoichiometric cells of 162 atoms, with no surface and no hydrogen of their own. A learned potential cooled each from a melt, at 10 K/ps from 1,900 to 700 K, at no pressure. 3 more of this film's cells were dropped for beginning to crystallise. r²SCAN relaxed the cells to zero pressure, though a cube keeps a shear stress of about 1 GPa, and aged them: it put a vacancy (neutral, and +2) or a proton at each O, or a hydride beside each metal atom, relaxed, undid that and relaxed again, and kept any form that was over 0.04 eV lower with no O–O or metal–metal bond. A wider search can still find lower ones. A sputtered or ALD film isn't made so, and its structure may differ.", "known_errors": "At 34 sites r²SCAN's search was repeated with twice the effort and another seed. Of their 60 forms, 49 kept their energy within 0.05 eV. Seven came out lower, by up to 0.4 eV (about 30% of r²SCAN's gap), and four higher, by up to 0.75. Forms in five compositions were relaxed again in cells eight times as large, in r²SCAN at the lower cutoff and with no new search. Some bare vacancies then gave their electrons to the band, and fell by 0.4 to 1.5 eV (30% of r²SCAN's gap or more), so the small cell can hold forms that a film wouldn't. They were all three neutral ones whose filled level lay within 0.3 eV of the conduction edge, three of 13 from there to 0.7, and seven of nine at +1 within 0.6, but none of 13 deeper forms. With electrons kept at the defect, 39 levels moved by 0.05 eV (root mean square; 4% of that gap), and 81 formation energies by 0.06, but 20 others, in which more than five atoms move over 0.5 Å, by 0.18 (15%). At the same structures, 16 r²SCAN levels differed in VASP by 0.04 eV, and 40 formation energies by 0.07 (root mean squares; 3 and 5% of the gap). From each method's conduction edge, 29 levels lay on average 0.57 eV higher in r²SCAN than in the RPA with G₀W₀'s edge, and 0.40 higher in HSE06 (19 and 14% of G₀W₀'s gap). DD-PBE0's and HISS's differed from the RPA's by 2 and 5% of it (root mean squares), though their gaps are 17% wider. Those tests were made before starts that rearrange the film were added at −1. With about twice the starts, that form's energy then stayed within 0.05 eV at 11 of 16 sites, fell at two, by up to 0.7 eV (about half of r²SCAN's gap), and rose at three, by up to 0.5. In cells eight times as large, 20 forms with two electrons trapped beside one H were relaxed again too. Five of the nine whose filled level lay over r²SCAN's conduction edge or within 0.3 eV of it gave them to the band, but none of 11 deeper ones. With their electrons kept, their levels moved by 0.05 eV (root mean square; 3% of r²SCAN's gap). ", "lab_check": "We found no measured thermodynamic level or formation energy of this defect in an amorphous film, so those and their trends with composition are unchecked. In crystalline ZnO, r²SCAN makes H on an O site a shallow donor, as is observed. Five of hydrogen's harmonic wavenumbers in crystalline ZnO and In₂O₃ were 5.3% from measured ones in r²SCAN (root mean square, with the stretches' anharmonicity taken out), which just misses our bar of 5%. This defect's two were 8% low and 5% high. HSE06's gap of amorphous InGaZnO₄ is 21% under measured ones, and DD-PBE0's and HISS's are 8 to 9% over.", "cell": {"atoms": "In24 Ga12 Zn36 O90", "side_Å": 12.56, "film's_density_g/cm³": 6.06}, "site": "cell 1, site 143 (InZn2), an O that was chosen at random, apart from its cell's others", "that_O_in_the_perfect_film": {"its_metals_(and_how_many_O_each_has)": "Zn at 1.85 Å (3 O), Zn at 2.10 Å (5 O), In at 2.15 Å (6 O)", "Bader_charge_e": -1.26, "electron's_potential_energy_over_the_mean_at_O_eV": -0.0, "atoms_within_3.5_Å_xyz": "O 0.00 0.00 0.00; Zn 1.50 0.20 -1.07; Zn 0.32 -2.00 0.56; In -1.39 0.58 -1.53; In -1.30 2.03 1.36; O 0.40 -1.42 2.44; O 0.67 1.47 -2.49; O -1.43 2.52 -0.71; O -1.26 -1.38 -2.35; Zn 1.03 0.41 2.80; O -1.64 -2.61 1.02; O -1.38 0.65 2.90; O 0.78 2.25 2.25; O -3.33 -0.35 -0.50; O 0.44 -3.23 -0.91"}, "cell's_gap_eV": {"r²SCAN": 0.93, "HSE06": 2.02, "DD-PBE0": 2.81, "HISS": 2.91, "HSE06, relaxed": 2.08}, "calculated_static_permittivity_in_the_correction": 14.4, "charges": [{"charge": "+1", "starting_structures": "28", "hydrogen_is": "H on metal", "hydrogen": [{"nearest_O_Å": 2.745, "its_metals": "Zn at 1.59 Å (3 O), Zn at 1.84 Å (4 O)", "Bader_charge_e": -0.41}], "from_the_chosen_site_Å": 1.38, "film's_change": {"furthest_move": "Zn by 1.16 Å", "move_over_0.5_Å": "2 Zn, 7 O and 1 In", "bonds_broken": "5 In–O and 3 Zn–O", "bonds_made": "2 In–O, 1 Ga–O and 6 Zn–O"}, "atoms_within_3.5_Å_xyz": "H 0.00 0.00 0.00; Zn -0.45 0.27 -1.50; Zn -0.71 -1.51 0.77; O -0.34 -0.80 2.60; O 1.05 -2.45 1.12; O -2.33 -0.35 -1.72; O -1.30 -2.64 -0.75; O -0.99 2.15 -2.02; Ga 1.71 -1.11 2.36; O 1.80 0.75 2.65; Zn -0.13 1.07 3.11; O 0.23 -0.15 -3.32; O 2.65 0.21 -2.01; Zn 1.70 -1.33 -2.70", "H's_wavenumbers_cm⁻¹": [1644, 858, 460], "formation_energy_eV": {"r²SCAN": 2.57, "HSE06": 2.39, "DD-PBE0": 2.72, "HISS": 2.78, "HSE06, relaxed": 2.41}, "of_which_the_images'_correction_in_r²SCAN_eV": 0.07, "a_lower_form_one_hop_away": {"hop": "H moves among the metals", "barrier_in_r²SCAN_eV": 0.42, "formation_energy_eV": {"r²SCAN": 2.23, "HSE06": 2.1, "DD-PBE0": 2.45, "HISS": 2.67}}, "to_add_for_a_free_energy_eV": {"note": "Those two gases can't be in equilibrium together. In H₂, water sets a far lower potential for O, which wasn't calculated."}}, {"charge": "0", "starting_structures": "8, of which 7 gave electrons to the conduction band", "hydrogen_is": "H on metal", "hydrogen": [{"nearest_O_Å": 2.599, "its_metals": "In at 1.90 Å (5 O), In at 2.06 Å (5 O)", "Bader_charge_e": -0.47}], "trapped_electrons": {"of_the_highest_filled_level": "Zn with 2 O has 33% (and gains 0.45 e), Zn with 4 O has 9% (and gains 0.11 e)", "closest_of_those_metals": "Zn–Zn at 2.89 Å, against 2.98 in the perfect film"}, "from_the_chosen_site_Å": 0.98, "film's_change": {"furthest_move": "Zn by 0.29 Å"}, "trapped_electrons'_Kohn–Sham_level_eV": {"r²SCAN": 0.01, "HSE06": -0.48, "DD-PBE0": -1.21, "HISS": -1.03, "HSE06, relaxed": -0.49}, "formation_energy_eV": {"r²SCAN": 4.19, "HSE06": 3.99, "DD-PBE0": 4.0, "HISS": 4.24, "HSE06, relaxed": 3.99}}, {"charge": "−1", "starting_structures": "80, of which 40 gave electrons to the conduction band, 2 trapped their charge elsewhere in the film and 4 went to another place or bonding", "hydrogen_is": "H on metal", "hydrogen": [{"nearest_O_Å": 2.757, "its_metals": "Zn at 1.61 Å (3 O), Zn at 1.80 Å (4 O)", "Bader_charge_e": -0.43}], "trapped_electrons": {"of_the_highest_filled_level": "In with 4 O has 19% (and gains 0.71 e), In with 4 O has 12% (and gains 0.45 e)", "closest_of_those_metals": "In–In at 2.76 Å, against 3.23 in the perfect film"}, "from_the_chosen_site_Å": 1.34, "film's_change": {"furthest_move": "Zn by 1.13 Å", "move_over_0.5_Å": "1 Zn, 6 O and 1 In", "bonds_broken": "4 In–O and 1 Zn–O", "bonds_made": "1 In–O, 1 Ga–O and 6 Zn–O"}, "atoms_within_3.5_Å_xyz": "H 0.00 0.00 0.00; Zn -0.49 0.34 -1.49; Zn -0.69 -1.48 0.75; O -0.32 -0.85 2.60; O 1.07 -2.48 1.08; O -2.37 -0.27 -1.70; O -1.26 -2.56 -0.80; Ga 1.74 -1.18 2.35; O -0.28 2.08 -2.37; O 2.48 0.07 -2.03; O 1.85 0.67 2.65; Zn -0.05 1.00 3.16; O 0.06 -0.61 -3.26", "H's_wavenumbers_cm⁻¹": [1614, 928, 504], "trapped_electrons'_Kohn–Sham_level_eV": {"r²SCAN": -0.26, "HSE06": -0.92, "DD-PBE0": -1.66, "HISS": -1.5, "HSE06, relaxed": -1.0}, "formation_energy_eV": {"r²SCAN": 3.8, "HSE06": 3.24, "DD-PBE0": 2.9, "HISS": 3.0, "HSE06, relaxed": 3.2}, "of_which_the_images'_correction_in_r²SCAN_eV": 0.08, "to_add_for_a_free_energy_eV": {"note": "Those two gases can't be in equilibrium together. In H₂, water sets a far lower potential for O, which wasn't calculated."}}], "level_(+1/−1)_from_the_conduction_edge_eV": {"r²SCAN": 0.61, "HSE06": 0.43, "DD-PBE0": 0.09, "HISS": 0.11, "HSE06, relaxed": 0.4}, "that_level_with_the_lower_forms_one_hop_away_eV": {"r²SCAN": 0.78, "HSE06": 0.57, "DD-PBE0": 0.23, "HISS": 0.17}, "stable_charge_at_the_conduction_edge,_before_any_hop": {"r²SCAN": "+1", "HSE06": "+1", "DD-PBE0": "+1", "HISS": "+1", "HSE06, relaxed": "+1"}, "those_methods_agree_on_it": true, "formation_energy_of_this_site's_vacancy_with_no_H,_before_any_settling_elsewhere,_by_charge_eV": {"+2": {"r²SCAN": 2.46, "HSE06": 2.36, "DD-PBE0": 3.05, "HISS": 3.21, "HSE06, relaxed": 2.41}, "0": {"r²SCAN": 2.93, "HSE06": 2.51, "DD-PBE0": 2.53, "HISS": 2.75, "HSE06, relaxed": 2.52}}, "energy_of_filling_it_from_H₂,_for_each_H,_with_electrons_at_the_conduction_edge_eV": {"from charge 0 to +1": {"r²SCAN": -0.36, "HSE06": -0.13, "DD-PBE0": 0.19, "HISS": 0.03, "HSE06, relaxed": -0.1}, "from charge +2 to +1": {"r²SCAN": 0.11, "HSE06": 0.02, "DD-PBE0": -0.34, "HISS": -0.43, "HSE06, relaxed": 0.0}}, "repeats": [{"method": "r²SCAN in VASP 6.6.1, with its usual PAW potentials (In_d, Ga_d, Zn, O and H), at 600 eV and at the same k-point and structures. Where a filled level lies within 0.5 eV of the conduction edge, the lower of a singlet and a triplet is taken. A charged cell's PBEsol start warns of BRMIX, as it begins from neutral atoms. The gases, the alignment, the gap and the edge are VASP's own, the last two from a run at Γ alone.", "cell's_gap_eV": 0.91, "formation_energy_by_charge_eV": {"+1": 2.69, "−1": 3.88}, "level_(+1/−1)_from_the_conduction_edge_eV": 0.6}], "notes": ["At charge 0, in r²SCAN, HSE06 and relaxed HSE06, the highest filled level lies over the conduction edge or within 0.6 eV of it, so in a larger cell the band may take its electrons.", "At charge −1, in r²SCAN, the highest filled level lies over the conduction edge or within 0.3 eV of it, so in a larger cell the band may take its electrons."], "note_on_the_runs": "A run of rough relaxations has up to four, with the time of all and the steps of the longest.", "run_times": ["rough r²SCAN relaxations of a search, in our DFT code, 13 runs (162 atoms): 67 to 278 s each on 8 vCPUs (AMD EPYC).", "relaxations with a learned potential, and not DFT, 2 runs (162 atoms): 6 to 8 s each on one shared H100.", "rough r²SCAN relaxations of a search, in our DFT code, 40 runs (162 atoms): 114 to 2,918 s each on 4 vCPUs (AMD EPYC, Intel Xeon).", "r²SCAN relaxation and single point, in our DFT code, 5 runs (162 atoms): 156 to 359 s each on 8 vCPUs (AMD EPYC, Intel Xeon).", "single points in HSE06, DD-PBE0, HISS, with the search for lower states, in our DFT code, 3 runs (162 atoms): 41 to 82 s each on one H100.", "HSE06 relaxation and single point, in our DFT code, 3 runs (162 atoms): 22 to 44 s each on one H100.", "r²SCAN force constants by finite differences, in our DFT code, 3 runs (162 atoms): 220 to 396 s each on 8 vCPUs (Intel Xeon).", "the molecule O₂ in each method, in our DFT code (2 atoms): 46 s on one H200.", "the molecule H₂ in each method, in our DFT code (2 atoms): 46 s on one H200.", "rough r²SCAN relaxations of a search, in our DFT code (162 atoms): 9 s on one H200.", "r²SCAN relaxation and single point, in our DFT code (162 atoms): 15 s on one H200.", "single points in HSE06, DD-PBE0, HISS, with the search for lower states, in our DFT code (162 atoms): 49 s on one H200.", "HSE06 relaxation and single point, in our DFT code (162 atoms): 23 s on one H200.", "single points in r²SCAN, HSE06, DD-PBE0, HISS, with the search for lower states, in our DFT code (162 atoms): 124 s on one H200.", "single points in HSE06, with the search for lower states, in our DFT code (162 atoms): 36 s on one H200."]}